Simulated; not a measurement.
{"formula": "CuAuIn2S4", "space_group": "Fmm2", "property": "point defect", "of": {"defect": "Cr on Cu's site"}, "method": {"name": "r²SCAN supercell at one k-point, searched from several starting structures in PBEsol, corrected for its size, and set against HSE06's band edges", "program": "VASP 6.6.1, with our DFT code for the band edges and the permittivity, and pydefect 0.10.1 for the correction", "known_error": "Twenty-nine levels of Ti to Cu, nearly all in tetrahedral semiconductors, were 0.2 eV from measured ones on average, but both in gaps of over 3.5 eV were 0.8 too high; formation energies were 0.5 eV off for Schottky and Frenkel pairs, nearly all in halides, and a like calculation of neutral oxygen vacancies was 0.8 eV off."}, "notes": ["Charges from +3 to −1 were calculated, in a supercell of 48 atoms whose images lie 10.6 Å apart. There, at one mean-value k-point, away from Γ, VASP relaxed 28 defect structures with PBEsol, and then, with r²SCAN, the best at each charge that the defect held. A relaxation stops, often at its first step in the second functional, once it is predicted to gain under 4 meV more in the first or 8 meV in the second, and that gain is counted. One that runs out of steps may have up to 50 meV left. The size correction (after Kumagai and Oba) uses a static permittivity of 10.2 to 12.8 by axis.", "Where Cr has a partly filled d or f shell, its levels are less sure, since r²SCAN misplaces such a shell.", "The remaining notes are on the crystal's structure and ground state.", "r²SCAN puts Cu's and Ag's filled d levels too high, so such a compound's gap is typically 0.6 to 1.1 eV too narrow, and can close."], "caution": "Some of these results are doubtful; see the notes after them.", "values": {"host_band_gap_eV": 1.75, "stable_charges": [2, 1, 0], "transition_levels": [{"charges": "+2/+1", "above_valence_band_eV": 0.36, "below_conduction_band_eV": 1.39}, {"charges": "+1/0", "above_valence_band_eV": 1.3, "below_conduction_band_eV": 0.45}], "formation_energy_with_fermi_level_at_valence_band_top_eV": {"+2": 0.42, "+1": 0.79, "0": 2.09}, "formation_energy_with_fermi_level_in_mid_gap_eV": 1.66, "growth_for_these_energies": {"favours_the_defect": "most", "chemical_potentials_from_elements_at_0_K_eV": {"Cr": -2.25, "Cu": -0.42}, "in_equilibrium_with": ["the phases into which the crystal would decompose, in its place", "elemental Au", "solid AuInS₂ from OQMD", "solid CuInS₂ from the Materials Project", "solid AuCrS₂", "solid CuIn₅S₈ from the Materials Project"]}, "unpaired_electrons": {"+2": 3, "+1": 4, "0": 5}, "capture_of_a_carrier": {"charge_before": 0, "captures": "hole", "zero_phonon_line_eV": 1.3, "relaxation_energy_eV": 0.22, "mean_phonon_energy_meV": 22, "huang_rhys_factor": 10.1, "classical_barrier_to_nonradiative_capture_eV": 1.33, "emission_peak_if_radiative_eV": 1.08, "emission_width_at_300_K_eV": 0.26}}, "structure": {"cell": {"a": 7.994, "b": 7.987, "c": 11.441}, "sites": [["Cu", "4a", 0, 0, 0], ["Au", "4a", 0, 0, 0.4008], ["In", "8b", 0.25, 0.25, 0.2263], ["S", "8c", 0, 0.2469, 0.0972], ["S", "8d", 0.2151, 0, 0.8612]], "relaxed_in": "r²SCAN", "starting_structure": "a calculated one from the Alexandria database"}, "ground_state": {"method": "r²SCAN", "program": "our DFT code", "energy_above_hull_meV_per_atom": 51, "magnetic_order": "none"}, "notes_on_the_results": {"notes": ["Aligned by the mean electrostatic potential, HSE06's valence-band top lies 0.65 eV below r²SCAN's, and its conduction-band bottom 0.12 eV above r²SCAN's, whose gap is 0.98 eV with the supercell's settings. These values leave out spin–orbit coupling, which hardly changes the ground state's gap. Unless it is said below, a deep level stays put while those edges move, so its depth changes by that edge's shift.", "At a charge of +2, with three unpaired electrons and 84% of the atoms' spin on one Cr, it has 4 S at 2.32 to 2.35 Å, where Cu had 4 S at 2.26 to 2.34 Å, and lies 0.3 Å off the site, and 2 Au atoms have moved 1.6 Å off their sites. At a charge of +1, with four unpaired electrons and 92% of the atoms' spin on one Cr, it has 4 S at 2.38 to 2.41 Å, where Cu had 4 S at 2.26 to 2.34 Å, and 2 Au atoms have moved 1.6 Å off their sites. At a charge of 0, with five unpaired electrons and 88% of the atoms' spin on one Cr, it has 4 S at 2.43 Å, where Cu had 4 S at 2.26 to 2.34 Å, and lies 0.3 Å off the site, and 2 Au atoms have moved 1.6 Å off their sites.", "These energies put the crystal 51 meV per atom above its competing phases of other formulas, so it is taken as level with them, which narrows the chemical potentials' range or fixes them.", "At a charge of 0 the defect can capture a hole from the valence-band top, which frees 1.30 eV. The atoms then move, by 4.0 amu^½ Å in mass-weighted distance, and give 0.22 eV to phonons, so the emission peaks at 1.08 eV. Of that relaxation, 0.08 eV is the correction for the cell's size, mostly for the ions' polarisation beyond it. The motion and its forces are only those within the cell. By the forces that set off that motion, the phonons' mean energy is 22 meV, and so the Huang–Rhys factor is 10. That makes the band 0.16 eV wide at half its height in the cold, and 0.26 eV at 300 K. The two states' parabolas cross 1.3 eV up, which is the classical barrier to capture without light. Any error in HSE06's gap passes into these energies. Stiff modes rule the phonons' mean energy, so the Huang–Rhys factor is a lower bound. This isn't the light of a transition within Cr's own d or f shells, which wasn't calculated. In our tests in GaN, this method's emission peaks were 0.15 to 0.9 eV too low.", "With the Fermi level at the valence-band top, the formation energy is 6.46 eV at a charge of −1. By these runs that charge is never stable, and in a larger cell the defect may not keep it.", "No growth is in equilibrium with so unstable a crystal. Its own atoms' chemical potentials are on average 0.05 eV higher than those that are used, and one element's may be many times that, which would shift the formation energies, but not the levels.", "The level (+2/+1) lies inside r²SCAN's own valence band, and would leave the gap if it moved with that edge to HSE06's. Only the nearest neighbours are listed, so longer bonds may be left out."]}, "run_times": {"this_property": ["Our DFT code, r²SCAN single point (8 atoms, 4×4×4 k-mesh): 11 s on 4 vCPUs (Intel Xeon).", "Our DFT code, HSE06 single point with band energies (8 atoms, 75 k-points, bands at 1 k-point): 56 s on 16 vCPUs (Intel Xeon).", "Our DFT code, r²SCAN single point with band energies (8 atoms, 5×5×5 k-mesh, bands at 4 k-points): 10 s on 4 vCPUs (Intel Xeon).", "Our DFT code, r²SCAN DFPT Γ-point phonons, permittivity and Born charges with their ground state (8 atoms, 128 k-points, 432-point k-mesh for the density and further k-points of its own for the field's response): 2.1 min on 16 vCPUs (Intel Xeon).", "pydefect, finite-size charge corrections, 31 runs: 2 to 3 s each on 4 vCPUs (AMD EPYC), summing to 77 s.", "Its runs, timed or not, include those on the perfect crystal, and any on an element, but not those behind its hull of competing phases."]}}